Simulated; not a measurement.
{"series": "Ta through openings in monolayer InSe", "what_changes": "the opening", "about": "These values are gathered from the members' own records, and the series may have further members that aren't given here. A pair of members is compared in the methods that have both. The methods disagree on it if two put it in opposite orders, each by more than any stated margin, and it's otherwise too close to tell if one is within that margin. Signs are counted likewise. A percentage is null where the mean size is within the margin. Agreement between methods doesn't show that they're right.", "quantities": [{"quantity": "the barrier for one neutral atom to pass through, from where it lands on the upper face (0 where it falls into the opening; a low one can hide a deep trap, as it leaves out the energy to get away), in eV", "methods_and_checks": ["Plane-wave PAW DFT in our DFT code, on a neutral, free-standing sheet. r²SCAN+rVV10 (in TaS₂ and NbS₂, rev-vdW-DF2) relaxed the minima and paths, which the learned potential PET-MAD-S 1.6 proposed, and the other functionals are single points at its structures. The barriers are unchecked, as we found no measured one for a metal's passage through a known opening. Against related measurements, mostly on supported sheets or bulk crystals, r²SCAN+rVV10 missed two of our marks. Taking a top under the free atom's energy plus 0.3 eV as passable, it gave 4 of 5 reported outcomes (3 of them inferred with DFT's help), but not the only one that was blocked, Au at bilayer silica. For K on graphene it gave a binding 46% (0.46 eV) stronger, and a height just over 7% lower, than those on graphite, against marks of 25% and 7%. It met our marks on 6 bond lengths in graphene's holes (1.2% off on average; 4 are EXAFS fits of N-doped carbon powders) and on adatoms' sites and magnetism (5 of 6 right, but not Co's site). The search can miss a lower path or minimum. A second one, with other random starts and twice the effort, moved 5 of 58 random cases' barriers by over 0.1 eV: one down by 0.4 eV (53%), and four up by 8 to 14%. Another learned potential led DFT to a barrier over 0.1 eV lower in 2 of 27 (by 4 to 5%), and to such a deeper minimum in 1 of 28 (by 7% of its binding). Cells about twice as large moved 10 barriers by 0.05 eV on average (1.5% of their mean, but 45% of the smallest), and their binding energies by up to 7%, though the cases that depend most on the k-mesh weren't among them. In 4 cases VASP, on the same structures, differed by up to 0.02 eV in the barrier (at most 8%) and up to 0.13 eV in the binding energy (29% of that one)."], "members": [{"member": "no defect", "note": "At the landing from above the guest has pulled one of the sheet's atoms from its place, so the opening has changed.", "r²SCAN+rVV10": 1.1, "HSE06+rVV10": 0.92, "rev-vdW-DF2": 1.12, "RPBE": 1.31}, {"member": "one Se vacancy in the upper face", "note": "A trap lies on the path, out of which the atom has to climb about 0.9 eV in r²SCAN+rVV10, more than the barrier from above. On the way from below the atom meets a trap, out of which it has to climb about 0.9 eV in r²SCAN+rVV10, more than the barrier from that side. The finer k-mesh moved r²SCAN+rVV10's barrier from 0.43 to 0.51 eV, so it probably depends on the cell's size too.", "r²SCAN+rVV10": 0.51, "HSE06+rVV10": 0.39, "rev-vdW-DF2": 0.36, "RPBE": 0.51}], "agreement": {"margin": 0.1, "all methods": {"on_each_member's_sign": {"agree": 2, "disagree": 0}, "on_each_pair's_order": {"agree": 1, "disagree": 0}}, "HSE06+rVV10 against r²SCAN+rVV10": {"on_each_member's_sign": {"agree": 2, "disagree": 0}, "on_each_pair's_order": {"agree": 1, "disagree": 0}, "mean_difference": -0.15, "mean_absolute_difference_as_percent_of_the_mean_size": 18.6, "mean_absolute_difference_in_changes_between_members_as_percent_of_their_mean_size": 10.2}, "rev-vdW-DF2 against r²SCAN+rVV10": {"on_each_member's_sign": {"agree": 2, "disagree": 0}, "on_each_pair's_order": {"agree": 1, "disagree": 0}, "mean_difference": -0.065, "mean_absolute_difference_as_percent_of_the_mean_size": 10.6, "mean_absolute_difference_in_changes_between_members_as_percent_of_their_mean_size": 28.8}, "RPBE against r²SCAN+rVV10": {"on_each_member's_sign": {"agree": 2, "disagree": 0}, "on_each_pair's_order": {"agree": 1, "disagree": 0}, "mean_difference": 0.105, "mean_absolute_difference_as_percent_of_the_mean_size": 13.0, "mean_absolute_difference_in_changes_between_members_as_percent_of_their_mean_size": 35.6}}}, {"quantity": "the atom's binding energy in the deepest minimum that was found at the opening with the sheet's atoms in their places, from the free atom (positive where it binds), in eV", "methods_and_checks": ["Plane-wave PAW DFT in our DFT code, on a neutral, free-standing sheet. r²SCAN+rVV10 (in TaS₂ and NbS₂, rev-vdW-DF2) relaxed the minima and paths, which the learned potential PET-MAD-S 1.6 proposed, and the other functionals are single points at its structures. The barriers are unchecked, as we found no measured one for a metal's passage through a known opening. Against related measurements, mostly on supported sheets or bulk crystals, r²SCAN+rVV10 missed two of our marks. Taking a top under the free atom's energy plus 0.3 eV as passable, it gave 4 of 5 reported outcomes (3 of them inferred with DFT's help), but not the only one that was blocked, Au at bilayer silica. For K on graphene it gave a binding 46% (0.46 eV) stronger, and a height just over 7% lower, than those on graphite, against marks of 25% and 7%. It met our marks on 6 bond lengths in graphene's holes (1.2% off on average; 4 are EXAFS fits of N-doped carbon powders) and on adatoms' sites and magnetism (5 of 6 right, but not Co's site). The search can miss a lower path or minimum. A second one, with other random starts and twice the effort, moved 5 of 58 random cases' barriers by over 0.1 eV: one down by 0.4 eV (53%), and four up by 8 to 14%. Another learned potential led DFT to a barrier over 0.1 eV lower in 2 of 27 (by 4 to 5%), and to such a deeper minimum in 1 of 28 (by 7% of its binding). Cells about twice as large moved 10 barriers by 0.05 eV on average (1.5% of their mean, but 45% of the smallest), and their binding energies by up to 7%, though the cases that depend most on the k-mesh weren't among them. In 4 cases VASP, on the same structures, differed by up to 0.02 eV in the barrier (at most 8%) and up to 0.13 eV in the binding energy (29% of that one)."], "members": [{"member": "no defect", "note": "In r²SCAN+rVV10 a minimum with an atom of the sheet out of its place lies 0.17 eV deeper. At the landing from above the guest has pulled one of the sheet's atoms from its place, so the opening has changed.", "r²SCAN+rVV10": 4.52, "HSE06+rVV10": 4.34, "rev-vdW-DF2": 4.87, "RPBE": 4.3}, {"member": "one Se vacancy in the upper face", "note": "In r²SCAN+rVV10 a minimum with an atom of the sheet out of its place lies 0.7 eV deeper. The finer k-mesh moved r²SCAN+rVV10's barrier from 0.43 to 0.51 eV, so it probably depends on the cell's size too.", "HSE06+rVV10": 5.1, "rev-vdW-DF2": 5.04, "RPBE": 4.18}]}]}